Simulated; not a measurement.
{"formula": "Mg3Ir2Si3", "space_group": "Pnma", "property": "Mössbauer parameters", "of": {"nucleus": "193Ir"}, "method": {"name": "r²SCAN", "program": "dft", "known_error": "These runs use's own PAW data, which differ from the ground state's."}, "notes": ["Spin–orbit coupling is left out, which can move the gradients at and beside Ir. In our tests it moved some heavy elements' by next to nothing, and Bi's in Bi₂Se₃ by over half."], "values": {"sites": {"Ir": {"isomer_shift_mm_per_s": 1.24, "quadrupole_splitting_mm_per_s": -2.7, "Vzz_1e21_V_per_m2": -16.2, "asymmetry": 0.72, "Vzz_axis": "towards a neighbouring Si"}}}, "structure": {"cell": {"a": 7.121, "b": 14.691, "c": 5.2}, "sites": [["Mg", "4c", 0.1747, 0.25, 0.1153], ["Mg", "8d", 0.0132, 0.1254, 0.5998], ["Ir", "8d", 0.131, 0.6065, 0.8974], ["Si", "4c", 0.3256, 0.25, 0.6139], ["Si", "8d", 0.162, 0.0331, 0.1183]], "relaxed_in": "r²SCAN", "starting_structure": "a calculated one from the Alexandria database"}, "ground_state": {"method": "r²SCAN", "program": "dft", "energy_above_hull_meV_per_atom": 67, "magnetic_order": "none"}, "notes_on_the_results": {"notes": ["The parameters are for atoms at rest. Velocities are for the γ ray of 73 keV. The splitting has the sign of eQVzz, for the ground level's tabulated quadrupole moment Q of +751 mb (Stone, IAEA, INDC(NDS)-0833, 2021).", "By Löwdin's projections in the DFT code, Ir's d orbitals hold 8.34 electrons, and dxy + dx²−y² − (dxz + dyz)/2 − dz² is +0.10, with z along the axis of Vzz. These counts move charge from anions to cations, so they compare only between sites with like neighbours, and to about 0.03 electron. A positive imbalance makes Vzz more positive, but uneven p orbitals, which aren't counted, often outweigh it.", "The isomer shift is against Ir metal, from the density at the nucleus by a straight line that is fitted to the measured shifts of 7 sites. So few sites make the known error itself unsure, and five of them are complex ions, which we calculated in salts of our own choice."]}, "run_times": {"this_property": ["r²SCAN single point with electric field gradients (32 atoms, 180 k-points): 2.3 min on 4 vCPUs (Intel Xeon).", "r²SCAN single point with electric field gradients on a coarser k-mesh as a check (32 atoms, 96 k-points): 26 s on 4 vCPUs (AMD EPYC).", "r²SCAN single point (32 atoms, 180 k-points): 31 s on 16 vCPUs (Intel Xeon).", "Together these used 19 vCPU-minutes."]}}